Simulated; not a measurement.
{"formula": "Sr3Ag2Sb4", "space_group": "C2/m", "property": "relaxed structure and formation energy", "method": {"name": "r²SCAN+rVV10", "program": "dft"}, "notes": ["The values with spin–orbit coupling rest on a further run, with no atom moved. All the others leave it out.", "The hull is built from a list of measured and predicted phases of these elements, in the same method. Most of those were relaxed by a learned potential and then loosely by DFT, which in a few left the potential's cell as it was.", "In our tests the cohesive energies of 22 transition metals missed by 0.4 eV per atom on average, and a compound carries its elements' errors in proportion.", "The states at the Fermi level are averaged over about 0.1 eV.", "A label such as Sr1 counts that element's sites, in the structure's order.", "The formation energy is relative to fcc Sr (ferromagnetic in r²SCAN+rVV10, unlike the real metal; the moments lower that metal by about 8 meV per Sr atom), fcc Ag and rhombohedral Sb.", "Our list of phases has no other structure of this formula, so none was compared."], "structure": {"cell": {"a": 12.507, "b": 4.751, "c": 9.258, "beta": 107.96}, "sites": [["Sr", "2a", 0, 0, 0], ["Sr", "4i", 0.379, 0, 0.3161], ["Ag", "4i", 0.2984, 0, 0.6322], ["Sb", "4i", 0.0871, 0, 0.3822], ["Sb", "4i", 0.2889, 0, 0.9314]], "relaxed_in": "r²SCAN+rVV10", "before_relaxation": {"source": "a calculated one from the Alexandria database", "space_group": "C2/m", "cell": {"a": 12.449, "b": 4.87, "c": 9.31, "beta": 107.12}, "sites": [["Sr", "2a", 0, 0, 0], ["Sr", "4i", 0.3776, 0, 0.3118], ["Ag", "4i", 0.2998, 0, 0.6306], ["Sb", "4i", 0.0845, 0, 0.3856], ["Sb", "4i", 0.2886, 0, 0.9316]]}}, "values": {"formation_energy_eV_per_atom": -0.759, "energy_above_hull_meV_per_atom": 94, "cohesive_energy_eV_per_atom": 3.35, "band_gap_eV": 0.0, "states_at_fermi_level_per_eV_per_atom": 0.06, "unenhanced_sommerfeld_coefficient_mJ_per_K2_per_mol_of_atoms": 0.14, "density_g_per_cm3": 6.13, "volume_Å3_per_atom": 29.07, "magnetic_order": "none", "formation_energy_with_spin_orbit_eV_per_atom": -0.76, "band_gap_with_spin_orbit_eV": 0.0, "states_at_fermi_level_with_spin_orbit_per_eV_per_atom": 0.06, "dimensions_of_bonding": 3, "is_polar": false, "nearest_neighbours_Å": {"Ag–Sb": 2.8, "Sr–Sb": 3.37, "Sr–Ag": 3.38}, "neighbours": {"Sr1": "8 Sb (2 at 3.37, 4 at 3.46 and 2 at 3.86 Å)", "Sr2": "4 Ag (3 at 3.38 and 1 at 3.91 Å), 8 Sb at 3.39 to 3.88 Å and 1 Sr at 3.79 Å", "Ag": "4 Sb (2 at 2.80, 1 at 2.81 and 1 at 2.93 Å), 2 Ag at 3.36 Å and 4 Sr (3 at 3.38 and 1 at 3.91 Å)", "Sb1": "3 Ag (2 at 2.80 and 1 at 2.93 Å), 5 Sr (1 at 3.37, 2 at 3.44 and 2 at 3.59 Å) and 1 Sb at 3.53 Å [1 more Sr at 3.88 Å]", "Sb2": "1 Ag at 2.81 Å, 2 Sb at 2.99 Å and 6 Sr at 3.39 to 3.86 Å"}, "lowest_mixture_of_other_formulas": [{"formula": "SrAgSb", "space_group": "P6_3/mmc", "share_of_atoms": 0.667, "formation_energy_eV_per_atom": -0.87, "structure_is_by_analogy": true}, {"formula": "SrSb2", "space_group": "P2_1/m", "share_of_atoms": 0.333, "formation_energy_eV_per_atom": -0.818, "structure_is_from": "the Materials Project"}], "energy_above_that_mixture_meV_per_atom": 94}, "notes_on_the_results": {"notes": ["DFT reaches this structure both by itself and after a learned potential has taken the relaxation's first steps. No distortion of lower symmetry was looked for, except any that an order of spins or orbitals brings, so the crystal may be unstable against one.", "No moments survive from a start with parallel spins.", "It has no gap, as the valence and conduction bands overlap, by at least 0.21 eV.", "With spin–orbit coupling it has no gap, as the valence and conduction bands overlap by at least 0.20 eV. Without it there is none, as they overlap by at least 0.21 eV. The two overlaps come from different k-points, so a change in them needn't all be the coupling's."], "on_the_method": {"known_error": "On compounds with a large volume per atom in our tests, it missed measured formation enthalpies by 0.06 eV per atom and volumes by 1.7% on average. Its competing phases and elements may have used any of our builds. Put on one zero, their energies agreed within 0.13 meV per atom in nine of ten, but about one magnetic run in fifty ended in another state."}}, "run_times": {"relaxation_and_ground_state": ["The learned potential PET-MAD, first guess at the structure, which DFT may not use (9 atoms): 12 s on 4 vCPUs (AMD EPYC).", "r²SCAN+rVV10 single point, 3 runs (9 atoms): from 15 s (120 k-points, light settings) to 27 s (36 k-points, spin-polarised) on 4 vCPUs (Intel Xeon), summing to 62 s.", "r²SCAN+rVV10 single point, 4 runs (9 atoms): from 7 s (192 k-points) to 16 s (392 k-points) on 16 vCPUs, summing to 51 s.", "r²SCAN+rVV10 relaxation, 2 runs (9 atoms): 17 s (60 k-points, 5 steps) and 40 s (180 k-points, 8 steps) on 16 vCPUs (Intel Xeon).", "r²SCAN+rVV10 single point with band energies, 3 runs (9 atoms, 192 k-points): from 17 s (bands at 60 k-points) to 18 s (bands at 30 k-points) on 16 vCPUs (Intel Xeon), summing to 53 s.", "r²SCAN+rVV10 single point with density of states (9 atoms, 100 k-points, 800-point k-mesh for the density of states): 11 s on 16 vCPUs (AMD EPYC).", "r²SCAN+rVV10+SOC single point with density of states (9 atoms, 100 k-points, 800-point k-mesh for the density of states): 2.8 min on 16 vCPUs (AMD EPYC).", "r²SCAN+rVV10+SOC single point with band energies (9 atoms, 100 k-points, bands at 12 k-points): 25 s on 16 vCPUs (Intel Xeon).", "Together these used 1.7 vCPU-hours."]}}